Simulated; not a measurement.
{"formula": "Y6Pd2Ga", "space_group": "Immm", "property": "plasma frequency and Fermi velocity", "method": {"name": "r²SCAN", "program": "The DFT code and BoltzTraP2 26.3.1", "known_error": "In our tests on 28 metals, its plasma frequencies missed the measured ones by 13% in the median and were mostly too high, most of all in the magnets Fe and FeSn, at 1.7 and 2.6 times the measured."}, "notes": ["BoltzTraP2 interpolated the bands from 591 irreducible k-points. The sums over the Fermi surface are at 300 K, without spin–orbit coupling. The plasma frequency is Drude's, unscreened. All electrons are taken to have one mean free path λ, which isn't calculated. Correlations that make electrons heavier are left out."], "values": {"plasma_frequency_eV": 1.59, "rms_fermi_velocity_1e5_m_per_s": 1.99, "resistivity_times_mean_free_path_1e-16_ohm_m2": 42.1, "lowest_plasma_frequency_eV": 1.4, "highest_plasma_frequency_eV": 1.81, "resistivity_times_mean_free_path_along_best_axis_1e-16_ohm_m2": 33.7, "resistivity_times_mean_free_path_along_worst_axis_1e-16_ohm_m2": 50.9}, "structure": {"cell": {"a": 9.435, "b": 9.789, "c": 10.222}, "sites": [["Y", "8l", 0, 0.3077, 0.2366], ["Y", "8m", 0.2, 0, 0.1693], ["Y", "8n", 0.2852, 0.3218, 0], ["Pd", "4g", 0, 0.1571, 0], ["Pd", "4i", 0, 0, 0.3659], ["Ga", "2b", 0, 0.5, 0.5], ["Ga", "2d", 0.5, 0, 0.5]], "relaxed_in": "r²SCAN", "starting_structure": "a calculated one from the Alexandria database"}, "ground_state": {"method": "r²SCAN", "program": "dft", "energy_above_hull_meV_per_atom": 26, "magnetic_order": "none"}, "notes_on_the_results": {"notes": ["The plasma frequency is 1.81 eV along a, 1.53 along b and 1.40 along c, with a root mean square of 1.59. On their own k-mesh, these sums have 0.64 states per eV and atom at the Fermi level.", "The resistivity times λ is 33.7 × 10⁻¹⁶ Ω m² along a, 45.8 along b and 50.9 along c, with a harmonic mean of 42.1."]}, "run_times": {"this_property": ["r²SCAN single point with band energies, 7 runs (18 atoms, 96 k-points): from 24 s (bands at 38 k-points) to 1.9 min (bands at 591 k-points) on 16 vCPUs (Intel Xeon), summing to 7.9 min.", "BoltzTraP2, band interpolation and Boltzmann transport, 4 runs (18 atoms, 11 bands): from 4 s (38 irreducible k-points) to 5 s (591 irreducible k-points) on 4 vCPUs (AMD EPYC), summing to 17 s.", "Together these used 2.1 vCPU-hours."]}}